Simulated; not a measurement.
{"material": "LaNi₅ on AlGaN₂(000-1)", "family": "contacts to nitride semiconductors", "design": {"semiconductor": "AlGaN2", "face": "(000-1)", "contact": "LaNi5"}, "name": "LaNi₅ on AlGaN₂(000-1)", "semiconductor": "AlGaN2", "semiconductor_face": "(000-1)", "contact": "LaNi5", "contact_structure": "relaxed from COD 1000025", "contact_space_group": "P6/mmm", "spin": "parallel moments", "terminating_element": null, "segregated_element": null, "method": "Periodic cells of alternating semiconductor and contact, each with two interfaces and its own orientation of the contact, which takes the strain. The learned potential PET-MAD chose each cell's endings and arrangement. Our DFT code then relaxed all but the semiconductor's middle in r²SCAN (PAW, 480 eV). A barrier joins r²SCAN's Fermi level to the bulk's HSE06 band edges through the electrostatic potential in that middle, with spin–orbit coupling in the valence edge. It is the named face's, and the interface energy is the mean of that face's and the opposite one's. The interface energy is against the bulk semiconductor and the strained contact, whose strain energy is the learned potential's, at the chemical potentials given, which are in the middle of any range that is left free, and against the pure element for any added atoms. That with no reservoir has each cell at the potentials that favour it least, of those that the two crystals allow with the difference between the two mixed elements held as given. A relaxation has settled once its forces are under 0.12 eV/Å and the next step promises under 0.03 eV, or once they are under 0.35 eV/Å and two steps have gained under 0.03 eV.", "check_against_measurements": {"summary": "This method failed its comparison with measurements on such contacts. Against published electron barriers of 13 contacts on GaN and AlN, it was 1.16 eV off (root mean square), though studies of n-type and p-type layers differ by more than that among themselves. Within one study, the difference between two contacts was 1.00 eV off, which is worse than the 0.42 eV of predicting none. AlGaN₂, BN, most compounds and interface energies are unchecked. That comparison came before the search was made to favour stoichiometric faces, and a rerun of most of its cases was still worse than predicting none. The calculated gaps of GaN and AlN are 3.15 and 5.61 eV, against a measured 3.43 (Liu et al., MRS Proceedings) and 6.02 (Physical Review B 82, 075208, 2010). So these values are this method's, and aren't known to be a real contact's.", "properties": {}}, "notes": ["with one cell, the barrier is that of the arrangement found, and another search could give a different one", "across this face the ordered alloy is a stack of pure planes, and each face is tried with only three of its four endings, so which parent compound's layer the contact meets, and a surplus of up to a plane, needn't be a preference", "on this polar face the barrier is rough, as the potential's slope in the semiconductor's middle is followed in a straight line to the face", "every interface is clean and at 0 K; the search lets the outer 3 to 4 Å of each crystal mix, which for a reactive metal can take up most or all of the contact, as that may be only 11 Å thick", "the search is short and can miss the lowest arrangement, and the barriers have no image lowering or band bending", "the k-mesh is shifted to leave out the zone's centre, so states at a band's very edge aren't sampled; a negative barrier means that the Fermi level lies in the band, and its size is rough", "VASP supplied the band edges' small steps from the k-mesh to the true extrema, and the spin–orbit shift", "the two mixed elements' chemical potentials differ as the energies of formation of AlN and GaN do, or as nearly as the contact allows", "in choosing the cells, any more or less N than a stoichiometric face has was priced at whichever end of the semiconductor's range of chemical potentials favours it least", "the learned potential has no spin; in r²SCAN the moments were set parallel and no other order was tried, though the real crystal may be antiferromagnetic or nonmagnetic", "AlGaN₂ is an ordered crystal, which stands for the alloy with equal parts", "the search could add or remove outer atoms, so the element that meets the contact needn't be the one that usually ends this face"], "electron_barrier_eV": 2.74, "hole_barrier_eV": 1.44, "hse06_band_gap_eV": 4.18, "interface_energy_J_per_m2": 1.42, "interface_energy_with_no_reservoir_J_per_m2": 2.02, "values_are": "means over the cells", "cells_without_a_result": 0, "barrier_standard_error_eV": 0.27, "barrier_standard_error_is": "from the 0.27 eV by which such a contact's cells usually scatter", "chemical_potentials_against_the_elements_eV": {"Al": -2.6, "Ga": -0.65, "N": -0.65, "La": -0.71, "Ni": -0.14}, "cells": [{"contact_face": "(0001)", "contact_strains_percent": [-3.1, -3.1], "area_angstrom2": 60.0, "formula": "Al28Ga28La13N59Ni47", "electron_barrier_eV": 2.74, "hole_barrier_eV": 1.44, "interface_energy_J_per_m2": 1.42, "rough_electron_barrier_at_the_opposite_face_eV": 0.61, "depth_of_the_deepest_atom_whose_bonding_differs_from_the_bulks_angstrom": 5.6, "k_mesh": [4, 4, 1], "largest_force_eV_per_angstrom": 0.061, "relaxation_settled": true, "thickest_mixed_layer_angstrom": 0.5, "contact_atoms": 60, "contact_atoms_over_3.6_angstrom_from_the_semiconductors": 42, "structure_from_the_learned_potential": {"lattice_angstrom": [[6.291, 5.448, 0.0], [-7.864, 2.724, 0.0], [1.114, -3.385, 35.815]], "species": ["Ni", "Ni", "Ni", "Ni", "Ni", "Ni", "Ni", "Ni", "Ni", "Ni", "La", "Ni", "Ni", "Ni", "Ni", "La", "Ni", "N", "N", "N", "La", "La", "Ga", "Ga", "N", "N", "N", "N", "N", "Ga", "N", "N", "Ga", "Ga", "Ga", "Ga", "Al", "Al", "Al", "Al", "Al", "Al", "Al", "N", "N", "N", "N", "N", "N", "N", "Ga", "Ga", "Ga", "Ga", "Ga", "Ga", "Ga", "N", "N", "N", "N", "N", "N", "N", "Al", "Al", "Al", "Al", "Al", "Al", "Al", "N", "N", "N", "N", "N", "N", "N", "Ga", "Ga", "Ga", "Ga", "Ga", "Ga", "Ga", "N", "N", "N", "N", "N", "N", "N", "Al", "Al", "Al", "Al", "Al", "Al", "Al", "N", "N", "N", "N", "N", "N", "N", "Ga", "Ga", "Ga", "Ga", "Ga", "Ga", "Ga", "N", "N", "N", "N", "N", "N", "N", "Al", "Al", "Al", "Al", "Al", "Al", "Al", "N", "N", "N", "N", "N", "N", "N", "Ni", "Ni", "La", "La", "La", "Ni", "Ni", "Ni", "Ni", "Ni", "Ni", "Ni", "Ni", "Ni", "Ni", "Ni", "Ni", "Ni", "Ni", "Ni", "La", "La", "La", "Ni", "Ni", "Ni", "Ni", "Ni", "Ni", "Ni", "Ni", "Ni", "Ni", "Ni", "Ni", "Ni", "Ni", "Ni", "La", "La", "La"], "cartesian_positions_angstrom": [[-5.308, 2.907, -13.258], [-4.495, 5.222, -13.448], [-2.162, 5.588, -13.274], [2.539, 6.578, -13.244], [4.115, 4.733, -13.321], [-1.404, 1.58, -13.327], [-0.614, 3.84, -13.234], [0.22, 6.07, -13.298], [0.954, 2.027, -13.307], [-5.4, 4.456, -11.511], [-1.39, 7.672, -11.699], [-3.443, 5.983, -11.267], [1.308, 7.075, -10.903], [3.906, 6.12, -11.325], [-1.166, 5.08, -10.431], [1.701, 4.456, -11.351], [-0.553, 2.472, -11.24], [-4.641, 5.466, -9.93], [-1.148, 0.987, -10.012], [-0.012, 3.696, -9.851], [-3.041, 3.309, -11.087], [1.198, 1.41, -9.467], [-1.604, 0.913, -8.121], [-0.055, 3.736, -7.939], [-1.574, 2.706, -7.289], [3.11, 5.432, -7.501], [-0.043, -0.041, -7.302], [1.568, 2.746, -7.245], [-4.66, 2.676, -7.22], [1.525, 6.44, -8.372], [0.046, 5.528, -7.32], [-3.112, 5.522, -7.282], [3.186, 3.571, -8.121], [-1.52, 6.304, -8.247], [-3.136, 3.694, -7.622], [-6.274, 3.567, -6.921], [-4.603, 2.629, -5.285], [-3.136, 5.482, -5.382], [-1.538, 2.708, -5.38], [0.001, 5.484, -5.442], [-0.146, -0.085, -5.366], [1.58, 2.861, -5.337], [3.123, 5.444, -5.528], [-6.297, 3.62, -4.918], [3.168, 3.665, -4.83], [-3.114, 3.644, -4.833], [-1.572, 6.339, -4.798], [-1.621, 0.902, -4.841], [-0.01, 3.662, -4.822], [1.589, 6.31, -4.813], [-6.291, 3.632, -2.846], [3.145, 3.632, -2.846], [-3.145, 3.632, -2.846], [-1.573, 6.356, -2.846], [-1.573, 0.908, -2.846], [0.0, 3.632, -2.846], [1.573, 6.356, -2.846], [-4.718, 2.724, -2.178], [-3.145, 5.448, -2.178], [-1.573, 2.724, -2.178], [0.0, 5.448, -2.178], [0.0, 0.0, -2.178], [1.573, 2.724, -2.178], [3.145, 5.448, -2.178], [-4.718, 2.724, -0.286], [-3.145, 5.448, -0.286], [-1.573, 2.724, -0.286], [0.0, 5.448, -0.286], [0.0, 0.0, -0.286], [1.573, 2.724, -0.286], [3.145, 5.448, -0.286], [-6.291, 3.632, 0.286], [3.145, 3.632, 0.286], [-3.145, 3.632, 0.286], [-1.573, 6.356, 0.286], [-1.573, 0.908, 0.286], [0.0, 3.632, 0.286], [1.573, 6.356, 0.286], [-6.291, 3.632, 2.252], [3.145, 3.632, 2.252], [-3.145, 3.632, 2.252], [-1.573, 6.356, 2.252], [-1.573, 0.908, 2.252], [0.0, 3.632, 2.252], [1.573, 6.356, 2.252], [-4.718, 2.724, 2.919], [-3.145, 5.448, 2.919], [-1.573, 2.724, 2.919], [0.0, 5.448, 2.919], [0.0, 0.0, 2.919], [1.573, 2.724, 2.919], [3.145, 5.448, 2.919], [-4.715, 2.728, 4.816], [-3.147, 5.45, 4.811], [-1.569, 2.724, 4.821], [-0.002, 5.444, 4.816], [-0.001, 0.002, 4.819], [1.572, 2.726, 4.818], [3.152, 5.445, 4.814], [-6.29, 3.635, 5.382], [3.146, 3.629, 5.394], [-3.141, 3.638, 5.386], [-1.578, 6.353, 5.383], [-1.575, 0.907, 5.395], [0.001, 3.631, 5.398], [1.576, 6.353, 5.368], [1.58, 6.346, 7.317], [-1.59, 6.357, 7.343], [-6.286, 3.645, 7.346], [-3.131, 3.65, 7.349], [3.143, 3.624, 7.363], [-1.576, 0.906, 7.37], [-0.003, 3.628, 7.374], [-4.704, 2.715, 7.956], [-0.002, 5.468, 7.983], [-7.85, 2.719, 7.987], [-1.584, 2.723, 8.018], [3.133, 5.438, 8.022], [1.575, 2.729, 8.034], [-3.152, 5.456, 8.058], [-4.682, 2.713, 9.813], [-0.008, 5.496, 9.856], [-7.79, 2.71, 9.873], [3.141, 5.447, 9.916], [-1.605, 2.697, 9.93], [1.528, 2.73, 9.951], [-3.132, 5.443, 9.981], [-1.537, 0.868, 10.44], [-0.046, 3.668, 10.445], [-6.24, 3.623, 10.459], [1.573, 6.375, 10.5], [-3.162, 3.63, 10.557], [-1.572, 6.36, 10.579], [3.129, 3.632, 10.613], [1.775, 6.186, 12.395], [2.477, 3.859, 12.434], [-4.902, 3.739, 12.532], [4.915, 5.263, 12.58], [-0.772, 4.509, 12.575], [-3.393, 1.774, 14.374], [0.512, 6.816, 14.38], [1.277, 2.757, 14.383], [2.058, 4.999, 14.435], [-4.196, 5.907, 14.431], [-1.059, 2.243, 14.508], [-7.298, 3.191, 14.539], [-2.662, 4.059, 14.581], [-1.826, 6.337, 14.593], [2.331, 3.612, 16.441], [-2.401, 2.629, 16.476], [-0.708, 7.26, 16.49], [-2.971, 5.473, 16.505], [0.292, 1.865, 16.463], [1.821, 6.388, 16.441], [4.467, 5.433, 16.496], [-0.3, 4.541, 16.498], [-4.979, 3.635, 16.489], [-1.852, 6.363, 18.492], [1.3, 2.727, 18.482], [-3.413, 1.799, 18.506], [-4.222, 5.912, 18.498], [-1.05, 2.255, 18.47], [0.517, 6.808, 18.498], [2.088, 4.991, 18.451], [-2.639, 4.079, 18.469], [-7.344, 3.184, 18.481], [2.325, 3.637, 20.51], [-2.286, 2.747, 20.469], [-0.81, 7.3, 20.511], [-2.934, 5.436, 20.496], [0.268, 1.815, 20.514], [1.804, 6.293, 20.493], [4.442, 5.438, 20.531], [-0.282, 4.553, 20.432], [-4.981, 3.616, 20.482]]}, "structure_relaxed_in_r2scan": {"lattice_angstrom": [[6.291, 5.448, 0.0], [-7.864, 2.724, 0.0], [1.106, -3.312, 35.917]], "species": ["Ni", "Ni", "Ni", "Ni", "Ni", "Ni", "Ni", "Ni", "Ni", "Ni", "La", "Ni", "Ni", "Ni", "Ni", "La", "Ni", "N", "N", "N", "La", "La", "Ga", "Ga", "N", "N", "N", "N", "N", "Ga", "N", "N", "Ga", "Ga", "Ga", "Ga", "Al", "Al", "Al", "Al", "Al", "Al", "Al", "N", "N", "N", "N", "N", "N", "N", "Ga", "Ga", "Ga", "Ga", "Ga", "Ga", "Ga", "N", "N", "N", "N", "N", "N", "N", "Al", "Al", "Al", "Al", "Al", "Al", "Al", "N", "N", "N", "N", "N", "N", "N", "Ga", "Ga", "Ga", "Ga", "Ga", "Ga", "Ga", "N", "N", "N", "N", "N", "N", "N", "Al", "Al", "Al", "Al", "Al", "Al", "Al", "N", "N", "N", "N", "N", "N", "N", "Ga", "Ga", "Ga", "Ga", "Ga", "Ga", "Ga", "N", "N", "N", "N", "N", "N", "N", "Al", "Al", "Al", "Al", "Al", "Al", "Al", "N", "N", "N", "N", "N", "N", "N", "Ni", "Ni", "La", "La", "La", "Ni", "Ni", "Ni", "Ni", "Ni", "Ni", "Ni", "Ni", "Ni", "Ni", "Ni", "Ni", "Ni", "Ni", "Ni", "La", "La", "La", "Ni", "Ni", "Ni", "Ni", "Ni", "Ni", "Ni", "Ni", "Ni", "Ni", "Ni", "Ni", "Ni", "Ni", "Ni", "La", "La", "La"], "cartesian_positions_angstrom": [[-5.276, 2.872, -13.299], [-4.502, 5.185, -13.506], [-2.146, 5.572, -13.359], [2.558, 6.538, -13.31], [4.126, 4.692, -13.396], [-1.362, 1.503, -13.404], [-0.596, 3.789, -13.365], [0.216, 6.052, -13.468], [0.983, 1.967, -13.334], [-5.353, 4.42, -11.526], [-1.333, 7.587, -11.652], [-3.526, 6.058, -11.35], [1.38, 7.132, -10.852], [3.971, 6.025, -11.412], [-1.262, 5.16, -10.205], [1.576, 4.49, -11.415], [-0.517, 2.41, -11.33], [-4.739, 5.634, -10.004], [-1.155, 0.959, -10.032], [-0.064, 3.711, -9.882], [-2.95, 3.323, -11.196], [1.176, 1.468, -9.491], [-1.609, 0.937, -8.129], [-0.089, 3.734, -7.954], [-1.581, 2.706, -7.273], [3.117, 5.43, -7.49], [-0.045, -0.024, -7.277], [1.559, 2.744, -7.252], [-4.641, 2.684, -7.2], [1.526, 6.454, -8.326], [0.047, 5.517, -7.299], [-3.14, 5.484, -7.27], [3.19, 3.567, -8.131], [-1.565, 6.32, -8.134], [-3.131, 3.676, -7.973], [-6.255, 3.56, -6.939], [-4.579, 2.64, -5.311], [-3.148, 5.447, -5.406], [-1.559, 2.722, -5.403], [0.001, 5.484, -5.431], [-0.145, -0.074, -5.362], [1.571, 2.858, -5.35], [3.126, 5.442, -5.532], [-6.297, 3.626, -4.896], [3.162, 3.66, -4.818], [-3.112, 3.642, -4.786], [-1.581, 6.338, -4.793], [-1.623, 0.909, -4.822], [-0.014, 3.663, -4.804], [1.591, 6.316, -4.8], [-6.291, 3.632, -2.846], [3.145, 3.632, -2.846], [-3.145, 3.632, -2.846], [-1.573, 6.356, -2.846], [-1.573, 0.908, -2.846], [0.0, 3.632, -2.846], [1.573, 6.356, -2.846], [-4.718, 2.724, -2.178], [-3.145, 5.448, -2.178], [-1.573, 2.724, -2.178], [0.0, 5.448, -2.178], [0.0, 0.0, -2.178], [1.573, 2.724, -2.178], [3.145, 5.448, -2.178], [-4.718, 2.724, -0.286], [-3.145, 5.448, -0.286], [-1.573, 2.724, -0.286], [0.0, 5.448, -0.286], [0.0, 0.0, -0.286], [1.573, 2.724, -0.286], [3.145, 5.448, -0.286], [-6.291, 3.632, 0.286], [3.145, 3.632, 0.286], [-3.145, 3.632, 0.286], [-1.573, 6.356, 0.286], [-1.573, 0.908, 0.286], [0.0, 3.632, 0.286], [1.573, 6.356, 0.286], [-6.291, 3.632, 2.252], [3.145, 3.632, 2.252], [-3.145, 3.632, 2.252], [-1.573, 6.356, 2.252], [-1.573, 0.908, 2.252], [0.0, 3.632, 2.252], [1.573, 6.356, 2.252], [-4.718, 2.724, 2.919], [-3.145, 5.448, 2.919], [-1.573, 2.724, 2.919], [0.0, 5.448, 2.919], [0.0, 0.0, 2.919], [1.573, 2.724, 2.919], [3.145, 5.448, 2.919], [-4.717, 2.727, 4.821], [-3.148, 5.448, 4.817], [-1.572, 2.721, 4.826], [-0.004, 5.442, 4.821], [-0.002, 0.001, 4.824], [1.571, 2.725, 4.822], [3.15, 5.443, 4.82], [-6.291, 3.634, 5.377], [3.145, 3.628, 5.388], [-3.142, 3.636, 5.38], [-1.578, 6.353, 5.376], [-1.574, 0.905, 5.39], [-0.001, 3.628, 5.389], [1.575, 6.352, 5.361], [1.581, 6.344, 7.316], [-1.592, 6.354, 7.345], [-6.29, 3.641, 7.35], [-3.132, 3.647, 7.353], [3.141, 3.619, 7.366], [-1.574, 0.902, 7.374], [-0.006, 3.622, 7.373], [-4.707, 2.713, 7.946], [-0.002, 5.462, 7.964], [-7.851, 2.714, 7.987], [-1.585, 2.718, 8.014], [3.135, 5.435, 8.007], [1.57, 2.724, 8.026], [-3.152, 5.452, 8.045], [-4.688, 2.705, 9.813], [-0.005, 5.494, 9.84], [-7.79, 2.697, 9.886], [3.135, 5.436, 9.909], [-1.611, 2.699, 9.938], [1.524, 2.723, 9.954], [-3.138, 5.442, 9.983], [-1.541, 0.861, 10.435], [-0.049, 3.671, 10.443], [-6.238, 3.619, 10.459], [1.574, 6.366, 10.479], [-3.175, 3.626, 10.542], [-1.564, 6.347, 10.561], [3.12, 3.63, 10.574], [1.762, 6.244, 12.393], [2.516, 3.841, 12.423], [-4.902, 3.733, 12.541], [4.886, 5.4, 12.614], [-0.74, 4.555, 12.561], [-3.38, 1.809, 14.395], [0.521, 6.828, 14.408], [1.298, 2.785, 14.387], [2.082, 5.026, 14.407], [-4.173, 5.95, 14.443], [-1.04, 2.284, 14.547], [-7.277, 3.22, 14.574], [-2.651, 4.098, 14.594], [-1.818, 6.377, 14.612], [2.354, 3.658, 16.463], [-2.396, 2.685, 16.494], [-0.708, 7.281, 16.512], [-2.947, 5.498, 16.519], [0.326, 1.892, 16.487], [1.841, 6.382, 16.462], [4.476, 5.476, 16.531], [-0.271, 4.566, 16.505], [-4.967, 3.655, 16.509], [-1.829, 6.382, 18.523], [1.322, 2.758, 18.508], [-3.403, 1.829, 18.526], [-4.197, 5.939, 18.518], [-1.037, 2.289, 18.493], [0.538, 6.828, 18.524], [2.105, 5.021, 18.489], [-2.621, 4.11, 18.504], [-7.323, 3.204, 18.513], [2.378, 3.693, 20.53], [-2.309, 2.758, 20.494], [-0.773, 7.293, 20.538], [-2.923, 5.472, 20.528], [0.26, 1.834, 20.517], [1.819, 6.338, 20.537], [4.465, 5.465, 20.563], [-0.263, 4.567, 20.476], [-4.973, 3.655, 20.514]]}}], "notes_on_the_results": {"notes": ["the search could add or remove atoms at the chemical potentials given, as if from a reservoir, and the interface energy includes what that gained; had the two crystals been their only source, with pure elements left over or the alloy's proportions shifted, the same cells would give 2.02 J/m², or less if those elements reacted in turn"]}, "run_times": ["structure search with the learned potential PET-MAD (175 atoms): 887 s on 16 vCPUs (AMD EPYC).", "r²SCAN relaxation in our DFT code (175 atoms): 1,260 s on 16 vCPUs (Intel Xeon).", "r²SCAN single point in our DFT code (175 atoms): 1,894 s on 60 vCPUs (Intel Xeon)."]}